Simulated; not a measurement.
{"formula": "HfFe3P2", "space_group": "C2/m", "property": "electric field gradients and quadrupole couplings", "method": {"name": "r²SCAN", "program": "dft", "known_error": "In our tests on 74 crystals, none a known magnet or with a U, 83 quadrupole couplings lay typically 10% from the measured ones, but small ones can be far off, and in four salts with nearly degenerate d orbitals Fe's Mössbauer splittings were mostly 1.6 to 3 times too large."}, "notes": ["The gradients are for atoms at rest. Vzz is the tensor's principal value of largest size. A coupling is the size of eQVzz/h, for the isotope's tabulated quadrupole moment Q (Stone, IAEA, INDC(NDS)-0833, 2021). A site's number counts its element's sites in the structure's order.", "Spin–orbit coupling is left out, which can move the gradients at and beside Hf. In our tests it moved some heavy elements' by next to nothing, and Bi's in Bi₂Se₃ by over half.", "The gradients are those of the magnetic state, whose order, uneven filling of the orbitals or slight distortion can give a site a gradient or an asymmetry that the structure's symmetry forbids. Where it makes a site's atoms differ, the largest is given. An NQR line leaves out the hyperfine field of that order, which would split it.", "The remaining notes are on the crystal's structure and ground state.", "r²SCAN puts the magnetic metals Cr, Fe and Co too low in energy beside many of their compounds, so one that has been made can seem unstable, most of all where that element is among its competing phases.", "In square sheets of Fe in tetrahedra, r²SCAN gives moments that are too large, and often a gap. Real crystals with such sheets are mostly metals, with smaller moments or, as in FeSe and LiFeAs, no magnetic order.", "r²SCAN can give a metal moments that are too large, or that the real one lacks, and can choose the wrong order."], "caution": "Some of these results are doubtful; see the notes after them.", "structure": {"cell": {"a": 14.591, "b": 3.657, "c": 8.773, "beta": 105.73}, "sites": [["Hf", "2a", 0, 0, 0], ["Hf", "4i", 0.1597, 0, 0.7043], ["Fe", "2d", 0, 0.5, 0.5], ["Fe", "4i", 0.0393, 0, 0.3529], ["Fe", "4i", 0.2119, 0, 0.3918], ["Fe", "4i", 0.3201, 0, 0.0257], ["Fe", "4i", 0.3815, 0, 0.796], ["P", "4i", 0.1991, 0, 0.1354], ["P", "4i", 0.3534, 0, 0.5358], ["P", "4i", 0.458, 0, 0.2066]], "relaxed_in": "r²SCAN", "starting_structure": "a calculated one from the Alexandria database"}, "values": {"sites": {"Hf1": {"Vzz_1e21_V_per_m2": 19.1, "asymmetry": 0.7, "Vzz_axis": "at 50° to its shortest bond (to P)", "isotope": "177Hf", "quadrupole_coupling_size_MHz": 1553, "highest_NQR_line_MHz": 316}, "Hf2": {"Vzz_1e21_V_per_m2": -5.29, "asymmetry": 0.78, "Vzz_axis": "along a (towards a neighbouring Fe)", "isotope": "177Hf", "quadrupole_coupling_size_MHz": 431, "highest_NQR_line_MHz": 86.3}, "Fe1": {"Vzz_1e21_V_per_m2": 6.76, "asymmetry": 0.32}, "Fe2": {"Vzz_1e21_V_per_m2": -1.48, "asymmetry": 0.47}, "Fe3": {"Vzz_1e21_V_per_m2": -0.75, "asymmetry": 0.05}, "Fe4": {"Vzz_1e21_V_per_m2": 2.26, "asymmetry": 0.29}, "Fe5": {"Vzz_1e21_V_per_m2": -4.03, "asymmetry": 0.92}, "P1": {"Vzz_1e21_V_per_m2": 2.38, "asymmetry": 0.72}, "P2": {"Vzz_1e21_V_per_m2": 1.66, "asymmetry": 0.7}, "P3": {"Vzz_1e21_V_per_m2": -2.0, "asymmetry": 0.94}}}, "ground_state": {"method": "r²SCAN", "program": "dft", "energy_above_hull_meV_per_atom": 37, "magnetic_order": "ferrimagnetic", "kind_of_order_is_decided_in_this_method": false}, "notes_on_the_results": {"notes": ["At Fe1, Fe2, Fe3, Fe4, Fe5, P1, P2 and P3, a coarser mesh of k-points may change the gradient by up to a quarter, or by 0.04 × 10²¹ V/m² where it is small.", "Where the asymmetry is near 1, Vzz's sign and axis say little.", "The remaining notes are on the crystal's structure and ground state.", "The magnetic order is undecided, since the lowest states are too close to rank with confidence."]}, "run_times": {"this_property": ["r²SCAN single point with electric field gradients, 2 runs (18 atoms, spin-polarised): 1.8 min (432 k-points) and 7.2 min (960 k-points) on 16 vCPUs."]}}